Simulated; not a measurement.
{"formula": "HfZrO4", "space_group": "Cmmm", "property": "a dopant's or impurity's charge states, levels and formation energy", "of": {"defect": "Sc on Hf's site"}, "series": ["Guests on Hf's site in HfZrO4 (Cmmm)", "Sc on Hf's site in different crystals"], "results": {"r²SCAN": {"method": {"name": "r²SCAN supercell at one k-point, searched from several starting structures in PBEsol, corrected for its size, and set against HSE06's band edges, with the energies of the states that are stable or nearly so from a larger supercell of 144 atoms", "program": "VASP 6.6.1 for the supercells and the alignment of the band edges, and our DFT code for the host's permittivities, gap in HSE06 and competing phases, with our own scripts for the search, the relaxations and the size correction", "known_error": "As it's run here, 23 levels of single acceptors were 0.20 eV from measured ones on average, or 48% of their mean depth, and mostly too deep. It gave no value for 1 more, which may be the harder ones. The tests of the method as it's run here weren't blind: the calculation, and our rules for which values count, were refined after results on those cases had been seen, though nothing was fitted to them. With earlier builds and no larger supercell, a blind test missed our pass mark on 15 acceptors, whose depths were 0.20 eV from measured ones on average (75% of the mean depth), and mostly too large. Localised holes have come out as much as 0.8 eV too deep, which for Zn in Ga₂O₃ was 108% of the measured depth. Formation energies were checked only for 8 interstitial 3d metals in Si, and were 0.43 eV (16%) from measured ones on average, and mostly too low.", "formation_energies": "They are VASP's, all lowered by 0.26 eV, which is our DFT code's difference from it on single points at a charge of −1, each with its own elements. That is because VASP's PAW files here are lighter."}, "values": {"host_band_gap_in_HSE06_eV": 5.3, "stable_charges": [0, -1], "further_charges_may_be_stable": true, "transition_levels": [{"charges": "0/-1", "rests_on": "the carrier's orbital in the distorted cell without it, which avoids self-interaction", "above_valence_band_eV": 0.62, "below_conduction_band_eV": 4.68, "kind": "hole localised at the defect"}], "formation_energy_with_fermi_level_at_valence_band_top_eV": {"+1": 1.69, "0": 1.67, "-1": 2.29}, "formation_energy_with_fermi_level_in_mid_gap_eV": -0.36, "growth_for_these_energies": {"favours_the_defect": "most", "chemical_potentials_from_elements_at_0_K_eV": {"Sc": -8.01, "Hf": -9.21}, "in_equilibrium_with": ["the phases into which the crystal would decompose, in its place", "O₂ gas at 1000 K and 1 bar", "solid HfO₂ from the Materials Project", "solid Sc₂O₃ from the Materials Project"]}, "unpaired_electrons": {"0": 1, "-1": 0}, "capture_of_a_carrier": {"charge_before": 0, "captures": "electron", "zero_phonon_line_eV": 4.68, "relaxation_energy_eV": 1.27, "mean_phonon_energy_meV": 51, "huang_rhys_factor": 24.8, "classical_barrier_to_nonradiative_capture_eV": 2.28, "emission_peak_if_radiative_eV": 3.41, "emission_width_at_300_K_eV": 0.69}}, "bader_charges": {"method": "Bader's partition of r²SCAN's density in our DFT code, on VASP's structures and spins, in units of e. They are usually much smaller than formal charges.", "by_the_cell's_charge": {"−1": {"guest": 2.15, "atom_that_it_replaces": 2.75, "nearest_neighbours": [{"element": "O", "count": 6, "mean_charge": -1.36, "in_the_perfect_crystal": -1.37}]}}}, "second_code": {"method": "Our DFT code repeated the stable states in r²SCAN as single points on VASP's structures and spins, with its own PAW files and its own energies of the elements. It then searched each for a lower electronic state, with the spin free and the atoms held. The structures, the band edges, any change in a larger supercell and any hydrogen-like estimate are taken from the first calculation, so those aren't checked. For a localised carrier only the closed shell at its structure was repeated, since its energy is taken from that.", "levels_above_valence_band": {"(0/−1)": {"VASP_eV": 0.62, "dft_eV": 0.63, "difference_as_percent_of_the_gap": 0.1}}, "formation_energy_from_the_elements_in_mid_gap": {"dft_eV": 0.84, "difference_as_percent": -23.7}, "search_by_charge": {"−1": "It found no state more than 0.05 eV lower."}}}, "HSE06": {"method": {"name": "HSE06 supercell at one k-point, with the atoms relaxed from where r²SCAN left them after a search in PBEsol, and corrected for its size, with r²SCAN's changes of energy in a larger supercell of 144 atoms", "program": "Our DFT code, after the semilocal runs in VASP 6.6.1, with our own scripts for the search, the relaxations and the size correction", "known_error": "As it's run here, 22 levels of single acceptors were 0.12 eV from measured ones on average, or 29% of their mean depth. It gave no value for 2 more, which may be the harder ones. The tests of the method as it's run here weren't blind: the calculation, and our rules for which values count, were refined after results on those cases had been seen, though nothing was fitted to them. It usually binds a localised hole less deeply than the study in r²SCAN does."}, "values": {"host_band_gap_eV": 5.36, "stable_charges": [1, -1], "further_charges_may_be_stable": true, "transition_levels": [{"charges": "+1/-1", "above_valence_band_eV": 0.47, "below_conduction_band_eV": 4.89}]}}, "DD-RSH-CAM": {"method": {"name": "DD-RSH-CAM supercell at one k-point, with the atoms relaxed from where r²SCAN left them after a search in PBEsol, and corrected for its size, with r²SCAN's changes of energy in a larger supercell of 144 atoms", "program": "Our DFT code, after the semilocal runs in VASP 6.6.1, with our own scripts for the search, the relaxations and the size correction", "known_error": "As it's run here, 20 levels of single acceptors were 0.53 eV from measured ones on average, or 122% of their mean depth, and mostly too deep. We count that as a miss. It gave no value for 4 more, which may be the harder ones. The tests of the method as it's run here weren't blind: the calculation, and our rules for which values count, were refined after results on those cases had been seen, though nothing was fitted to them. Localised holes have come out over 1 eV too deep, which for Li in MgO is over 150% of the measured depth."}, "values": {"host_band_gap_eV": 6.52, "stable_charges": [1, 0, -1], "further_charges_may_be_stable": true, "transition_levels": [{"charges": "+1/0", "above_valence_band_eV": 1.04, "below_conduction_band_eV": 5.48}, {"charges": "0/-1", "above_valence_band_eV": 1.42, "below_conduction_band_eV": 5.1}], "capture_of_a_carrier": {"charge_before": 0, "captures": "electron", "zero_phonon_line_eV": 5.1, "relaxation_energy_eV": 1.63, "mean_phonon_energy_meV": 51, "huang_rhys_factor": 32.0, "classical_barrier_to_nonradiative_capture_eV": 1.84, "emission_peak_if_radiative_eV": 3.47, "emission_width_at_300_K_eV": 0.78}}}}, "formation_energy_from_the_elements_in_mid_gap": {"about": "The guest comes from its element at 0 K, and any atom that it replaces returns to its own, so no compound limits their chemical potentials. The Fermi level is in the middle of HSE06's gap, and each method has its own lowest charge there. The elements have r²SCAN's structures and magnetic orders in each method, but for weak moments and moves worth under 0.05 eV, and any change that r²SCAN found in a larger supercell is added in each. Unless it's noted otherwise, the r²SCAN and rev-vdW-DF2 values are VASP's, shifted by our DFT code's difference from it on single points in r²SCAN. The HSE06 value comes from the same code and supercells as its levels, with no dispersion forces. The rev-vdW-DF2 value comes from single points in VASP on r²SCAN's structures and spins, at each charge within 0.5 eV of the lowest in r²SCAN. HSE06's and rev-vdW-DF2's formation energies haven't been checked against measurements. HSE06's value rests on elemental Hf and Sc, and a hybrid is poorly suited to a metal with partly filled d bands. The shift of VASP's values is 0.26 eV downwards.", "r²SCAN": {"program": "VASP, shifted towards our DFT code", "charge": -1, "energy_eV": 0.84}, "HSE06": {"program": "our DFT code", "charge": -1, "energy_eV": 0.75, "by_charge_with_fermi_level_at_valence_band_top_eV": {"+1": 2.49, "−1": 3.43}}, "rev-vdW-DF2": {"program": "VASP, shifted towards our DFT code", "charge": -1, "energy_eV": 0.61}, "agreement": {"on_the_sign": "they agree", "spread_eV": 0.23, "spread_as_percent_of_the_mean_size": 31}}, "explaining_quantities": {"about": "These are for the first supercell, and the charges that came out stable, except those whose energy is only an estimate. Each functional relaxes from the last one's structure, and stops once it's predicted to gain under 8 meV more (16 in r²SCAN, after its first step), so distances may be a few hundredths of an Å off its own minimum, or still the last one's. One k-point can split bonds that should be equal, by as much as 6% for a soft centre in a narrow gap, and so a splitting of that size doesn't show a real distortion. A guest's move off its site may be false too. Orbitals are Kohn–Sham ones at the supercell's one k-point, which misses the band edges, and count from that functional's own valence-band top with no correction for the cell's charge, so they aren't transition levels. The nearest atoms needn't all be bonded.", "host_band_edges_on_r²SCAN's_structure_with_the_mean_potentials_aligned": {"r²SCAN": {"valence_band_top_eV": 0.0, "conduction_band_bottom_eV": 4.17}, "HSE06": {"valence_band_top_eV": -0.7, "conduction_band_bottom_eV": 4.59}}, "host_static_permittivity_in_r²SCAN_principal_values": [27.3, 30.3, 32.2], "r²SCAN": {"moments_and_shares": "within VASP's atomic spheres", "nearest_atoms_of_the_replaced_atom_Å": {"O": [2.08, 2.08, 2.09, 2.09, 2.09, 2.09]}, "by_charge": {"0": {"nearest_atoms_Å": {"O": [2.06, 2.1, 2.1, 2.12, 2.14, 2.24]}, "guest_off_its_site_Å": 0.11, "largest_move_of_a_host_atom_Å": 0.15, "percent_of_the_trapped_carrier_on_the_guest": 1}, "-1": {"no_atom_moved_in_this_functional": true, "nearest_atoms_Å": {"O": [2.1, 2.11, 2.13, 2.13, 2.14, 2.14]}, "guest_off_its_site_Å": 0.01, "largest_move_of_a_host_atom_Å": 0.05, "the_cell's_moment_μB": 0, "highest_filled_orbital": {"eV": -0.12, "percent_on_the_guest": 0}, "lowest_empty_orbital": {"eV": 4.39, "percent_on_the_guest": 1}}}}, "HSE06": {"moments_and_shares": "Hirshfeld's and Voronoi's, in our DFT code", "nearest_atoms_of_the_replaced_atom_Å": {"O": [2.09, 2.09, 2.1, 2.1, 2.1, 2.1]}, "by_charge": {"+1": {"nearest_atoms_Å": {"O": [2.07, 2.09, 2.1, 2.11], "Hf": [3.08]}, "guest_off_its_site_Å": 0.22, "largest_move_of_a_host_atom_Å": 1.09, "the_cell's_moment_μB": 0, "highest_filled_orbital": {"eV": -0.11, "percent_on_the_guest": 0}, "lowest_empty_orbital": {"eV": 4.94, "percent_on_the_guest": 7}}, "-1": {"nearest_atoms_Å": {"O": [2.11, 2.12, 2.13, 2.13, 2.13, 2.13]}, "guest_off_its_site_Å": 0.0, "largest_move_of_a_host_atom_Å": 0.04, "the_cell's_moment_μB": 0, "highest_filled_orbital": {"eV": -0.13, "percent_on_the_guest": 0}, "lowest_empty_orbital": {"eV": 5.54, "percent_on_the_guest": 0}}}}, "DD-RSH-CAM": {"moments_and_shares": "Hirshfeld's and Voronoi's, in our DFT code", "nearest_atoms_of_the_replaced_atom_Å": {"O": [2.09, 2.09, 2.09, 2.09, 2.1, 2.1]}, "by_charge": {"+1": {"nearest_atoms_Å": {"O": [2.07, 2.1, 2.1, 2.12], "Hf": [3.07]}, "guest_off_its_site_Å": 0.24, "largest_move_of_a_host_atom_Å": 1.11, "the_cell's_moment_μB": 0, "highest_filled_orbital": {"eV": -0.12, "percent_on_the_guest": 0}, "lowest_empty_orbital": {"eV": 6.28, "percent_on_the_guest": 8}}, "0": {"nearest_atoms_Å": {"O": [2.03, 2.11, 2.11, 2.11, 2.13, 2.25]}, "guest_off_its_site_Å": 0.14, "largest_move_of_a_host_atom_Å": 0.19, "the_cell's_moment_μB": 1, "moment_on_the_guest_μB": 0.01, "highest_filled_orbital": {"eV": -0.15, "percent_on_the_guest": 0}, "lowest_empty_orbital": {"eV": 3.5, "percent_on_the_guest": 2}}, "-1": {"nearest_atoms_Å": {"O": [2.12, 2.12, 2.13, 2.13, 2.13, 2.13]}, "guest_off_its_site_Å": 0.0, "largest_move_of_a_host_atom_Å": 0.04, "the_cell's_moment_μB": 0, "highest_filled_orbital": {"eV": -0.13, "percent_on_the_guest": 0}, "lowest_empty_orbital": {"eV": 6.71, "percent_on_the_guest": 0}}}}}, "structure": {"host": {"relaxed_in": "r²SCAN", "relaxed_by": "our DFT code", "cell": {"a": 6.855, "b": 6.871, "c": 3.238}, "sites": [["Hf", "2a", 0, 0, 0], ["Zr", "2c", 0.5, 0, 0.5], ["O", "4g", 0.3043, 0, 0], ["O", "4j", 0, 0.1935, 0.5]], "starting_structure": "a calculated one from the Materials Project"}, "defect_in_r²SCAN": {"supercell_vectors_Å": [[6.855, -6.871, 0.0], [-6.855, -6.871, 0.0], [0.0, 0.0, -9.715]], "the_16_nearest_atoms_from_the_guest_by_charge_Å": {"0": [["O", 0.0, 1.26, -1.63], ["O", 2.1, -0.11, 0.07], ["O", -2.1, -0.11, 0.07], ["O", 0.0, 1.25, 1.72], ["O", 0.0, -1.42, -1.6], ["O", 0.0, -1.45, 1.72], ["Hf", 0.0, -0.11, -3.16], ["Hf", 0.0, 0.02, 3.35], ["O", -1.35, 3.34, 0.05], ["O", 1.34, 3.34, 0.05], ["Zr", 0.0, 3.34, -1.58], ["Zr", 0.0, 3.32, 1.67], ["Zr", 3.4, -0.1, -1.56], ["Zr", -3.4, -0.1, -1.56], ["O", -1.34, -3.52, 0.08], ["O", 1.34, -3.52, 0.07]], "-1": [["O", 2.1, -0.01, 0.0], ["O", -2.11, 0.0, 0.0], ["O", 0.01, 1.34, 1.66], ["O", 0.0, -1.34, 1.66], ["O", 0.0, 1.34, -1.66], ["O", -0.01, -1.34, -1.66], ["Hf", 0.0, 0.0, 3.22], ["Hf", 0.0, 0.0, -3.22], ["O", -1.35, 3.43, 0.0], ["O", 1.35, 3.44, 0.0], ["O", 1.35, -3.44, 0.0], ["O", -1.35, -3.44, 0.0], ["Zr", 3.4, 0.0, 1.6], ["Zr", 3.4, 0.0, -1.61], ["Zr", -3.41, 0.0, -1.61], ["Zr", 0.0, 3.41, 1.62]]}}}, "notes": {"on all the methods": ["Charges from +1 to −1 were calculated, in a supercell of 72 atoms whose images lie 9.7 Å apart. There, at one mean-value k-point, away from Γ, VASP relaxed 40 defect structures with PBEsol, and then, with r²SCAN, the best at each charge that the defect held. A relaxation stops, often at its first step in the second functional, once it is predicted to gain under 4 meV more in the first or 8 meV in the second (16 after its first step), and that gain is counted. One that runs out of steps may have up to 50 meV left. The size correction (after Kumagai and Oba) uses a static permittivity of 27 to 32 by axis. Of the structures in PBEsol, 16 began from random distortions, at charges of +1 and −1, and twelve of these came to no usable end. Where PBEsol left other forms near the best there, the lowest few were relaxed in r²SCAN too. Last, at +1, eleven in PBEsol began with two of the host's O atoms joined, which led to a lower state at a charge of +1. That stage, with its finds carried to nearby charges, lowered the first supercell's own state by 0.06 eV at +1.", "Only the nearest neighbours are listed, so longer bonds may be left out.", "Every value leaves out spin–orbit coupling, which in r²SCAN hardly changes the host's gap.", "The host was relaxed with its symmetry kept. On a coarser k-mesh that both codes took, VASP's gap with the supercell's PAW files differs from our DFT code's in HSE06 by −0.014 eV (−0.3%), and in DD-RSH-CAM by −0.007 eV (−0.1%).", "DD-RSH-CAM's share of exact exchange comes from the electronic permittivity in r²SCAN, and wasn't made self-consistent. Fitted to the screening in the random-phase approximation on r²SCAN's bands, its inverse range is 1.44 Å⁻¹.", "The search can still miss a lower structure. In 91 settled defects of a random sample, twelve further random starting structures at each charge that they held lowered the least energy at some Fermi level by over 0.1 eV in 11, in r²SCAN's first supercell. The median of those falls was 0.4 eV (17% of the gap), and the largest 1.9 eV. Counting unstable charges too, 27 of 424 states fell by over 0.1 eV. This record's values include no such further random structures.", "At a charge of +1, the search's last stage replaced its earlier state, for a gain of under 0.5 eV. That earlier state could still be the lower in a larger supercell or a hybrid.", "To scale any error here, 0.1 eV is 1.9% of this crystal's gap in HSE06. The tests and other runs of ours that the methods' notes cite mostly used earlier builds of the programs."], "on r²SCAN": ["Aligned by the mean electrostatic potential, HSE06's valence-band top lies 0.70 eV below r²SCAN's, and its conduction-band bottom 0.42 eV above r²SCAN's, whose gap is 4.17 eV with the supercell's settings. Unless it is said below, a deep level stays put while those edges move, so its depth changes by that edge's shift.", "With r²SCAN, VASP also relaxed the states that are stable or nearly so in a larger supercell, of 144 atoms whose images lie 13.7 Å apart, and corrected them likewise. That changed their energies by 0.00 eV at +1, −0.01 eV at 0 with the hole trapped and +0.01 eV at −1. The results include those changes, while the structures and the relaxation that follows a capture are the first cell's. Any other charge takes the change of the nearest one that was repeated without a trapped carrier. Counting from the valence-band top, the first cell alone gave (0/−1) at 0.60 eV.", "At the level (0/−1) the hole is localised on a single O (one with 1 Hf, 1 Sc and 1 Zr neighbours). Its energy is taken from the orbital that it empties, in the distorted cell with that orbital filled, since r²SCAN would spread it out, and moves with the valence-band top from r²SCAN to HSE06. It isn't known whether the defect can turn positive, since no starting structure put a second hole into the first one's distortion.", "At a charge of −1, it has 6 O at 2.10 to 2.14 Å, where Hf had 6 O at 2.09 Å. At a charge of 0 the defect has the localised hole. 76% of its orbital is on one O. The O's bond to Hf, of 2.06 Å, lengthens by 0.14 Å, its bond to Zr, of 2.07 Å, lengthens by 0.17 Å, and its bond to Sc, of 2.13 Å, lengthens by 0.11 Å.", "At a charge of +1 it or the atoms near it can rearrange, but the best such structure that was found misses being stable by 0.02 eV where it comes nearest: it has 5 O at 1.96 to 2.10 Å, where Hf had 6 O at 2.09 Å (of which 1 O is now 3.28 Å away), and one O atom has moved 1.1 Å away from the defect's site, and two O have formed a bond of 1.51 Å.", "These energies put the crystal 53 meV per atom above its competing phases of other formulas, so it is taken as level with them, which narrows the chemical potentials' range or fixes them.", "At a charge of 0 the defect can capture an electron from the conduction-band bottom, which frees 4.68 eV. The atoms then move, by 3.1 amu^½ Å in mass-weighted distance, and give 1.27 eV to phonons, so the emission peaks at 3.41 eV. Of that relaxation, 0.38 eV is the correction for the cell's size, mostly for the ions' polarisation beyond it. The motion and its forces are only those within the cell. By the forces that set off that motion, the phonons' mean energy is 51 meV, and so the Huang–Rhys factor is 25. That makes the band 0.60 eV wide at half its height in the cold, and 0.69 eV at 300 K. The two states' parabolas cross 2.3 eV up, which is the classical barrier to capture without light. Any error in HSE06's gap passes into these energies. Stiff modes rule the phonons' mean energy, so the Huang–Rhys factor is a lower bound. The electron is taken from its band's edge, though by this method it first traps itself in this crystal, by 0.37 eV, which would lower the zero-phonon line by as much. In our tests of an earlier version of this method in GaN, emission peaks were 0.15 to 0.9 eV too low, or 4 to 26% of its gap.", "Where Sc has a partly filled d or f shell, its levels are less sure, since r²SCAN misplaces such a shell.", "By this method a hole also traps itself in the perfect crystal, by 0.34 eV, so no more than the rest of its depth binds it to the defect.", "O₂ is taken as no richer than at 1000 K and 1 bar, and all else is at 0 K. With the Fermi level less than 3.01 eV below the conduction-band bottom its energy is below zero, so it would form until it had pushed the Fermi level back. No growth is in equilibrium with so unstable a crystal. ", "HSE06 often makes so wide a gap too narrow, by a few tenths of an eV or, in the widest, by over 2 eV, so levels may lie further from one edge or both than is given, and one just inside the true gap may be missed. The edges' error also passes into the formation energies of charged states, and of those with a shallow or localised carrier.", "The chemical potentials rest on energies at 0 K in r²SCAN, by our DFT code, of the elements, the host and any competing phases, each relaxed within its symmetry and searched for lower magnetic states in small cells. Those phases were picked from lists of known and predicted crystals by earlier calculations and learned potentials' estimates, so one may have been missed. Unmeasured cells that seem to be only the host with a little of the guest weren't counted."], "on HSE06": ["Our DFT code then relaxed the perfect cell and three of the defect's structures in HSE06, on the same lattice. The perfect cell's atoms moved by up to 0.01 Å, which gained 0.09 eV, and the defect's structures were given the same moves beforehand. The valence-band top and the gap of 5.36 eV are HSE06's by our DFT code for the crystal's own cell, whose atoms were relaxed likewise, but on a k-mesh and with its symmetry kept. That widened the gap by 0.06 eV.", "At each structure's end our DFT code searched for a lower electronic state, with the net spin free. The atoms were held in that search, so it can miss a state that is lower only once they have moved. For the states that count it found none more than 0.03 eV lower.", "With r²SCAN, VASP also relaxed the states that are stable or nearly so in a larger supercell, of 144 atoms whose images lie 13.7 Å apart, and corrected them likewise. That changed their energies by 0.00 eV at +1, −0.01 eV at 0 and +0.01 eV at −1. HSE06 wasn't run in that cell, and its energies at those charges are given the same changes. Any other charge takes the change of the nearest one that was repeated without a trapped carrier. Where its own hole is spread and not trapped, that state takes the change of the one without it.", "As the Fermi level rises through the gap, the defect's charge goes from +1 to −1. (+1/−1) lies 0.47 eV above the valence-band top and 4.89 eV below the conduction-band bottom. It takes more than one electron at once, but there the charge 0 lies 0.06 eV higher, so near that a negative U isn't shown.", "Counting from the valence-band top, the study from r²SCAN's energies, in HSE06's gap of 5.30 eV on r²SCAN's structure, has (0/−1) at 0.62 eV. That study's energy at a charge of 0 isn't plain r²SCAN's, whose self-interaction tends to spread a carrier. The trapped hole's energy is taken from its orbital, as calculated in the same structure without that carrier.", "At a charge of −1, it has 6 O at 2.12 Å, where Hf had 6 O at 2.10 Å.", "The defect's own relaxation in HSE06 gained 0.03 eV at +1, 0.02 eV at 0 and 0.01 eV at −1. With self-interaction taken out, the study in r²SCAN traps a hole 0.62 eV from the valence-band top, at a charge of 0. Methods can differ by half an eV or more on such a carrier, even on one structure.", "The following capture's numbers are only for information, and aren't settled, since one of its two states isn't counted as stable. At a charge of 0 the defect can capture an electron from the conduction-band bottom, which frees 4.95 eV. The atoms then move, by 3.5 amu^½ Å in mass-weighted distance, and give 1.54 eV to phonons, so the emission peaks at 3.41 eV. Of that relaxation, 0.38 eV is the correction for the cell's size, mostly for the ions' polarisation beyond it. The motion and its forces are only those within the cell. By the forces that set off that motion, the phonons' mean energy is 51 meV, and so the Huang–Rhys factor is 30. That makes the band 0.66 eV wide at half its height in the cold, and 0.76 eV at 300 K. The two states' parabolas cross 1.9 eV up, which is the classical barrier to capture without light. Any error in HSE06's gap passes into these energies. This capture is at the level (0/−1), 0.41 eV above the valence-band top and 4.95 eV below the conduction-band bottom. That isn't among the levels above, since the state at a charge of 0 misses being stable by 0.06 eV where it comes nearest. In that state, with one unpaired electron and 82% of the atoms' spin on one O, it has 6 O at 2.04 to 2.25 Å, where Hf had 6 O at 2.10 Å.", "Where Sc has a partly filled d or f shell, its levels are less sure, since its starting structures and spins come from semilocal functionals, and a hybrid too can misplace such a shell.", "No starting structure put a second hole into the first one's distortion, so a state with two may lie lower than any here, which would deepen its level or add one.", "HSE06 often makes so wide a gap too narrow, by a few tenths of an eV or, in the widest, by over 2 eV, so levels may lie further from one edge or both than is given, and one just inside the true gap may be missed.", "This Sc has no valence electron left to give once the defect's charge is −1, so at +1 the further holes are on the host's atoms."], "on DD-RSH-CAM": ["Our DFT code then relaxed the perfect cell and three of the defect's structures in DD-RSH-CAM, on the same lattice. The perfect cell's atoms moved by up to 0.02 Å, which gained 0.13 eV, and the defect's structures were given the same moves beforehand. The valence-band top and the gap of 6.52 eV are DD-RSH-CAM's by our DFT code for the crystal's own cell, whose atoms were relaxed likewise, but on a k-mesh and with its symmetry kept. That widened the gap by 0.09 eV. DD-RSH-CAM's share of exact exchange falls from 100% at short range to 22% at long range, which is the inverse of the crystal's electronic permittivity, and is half way between at 0.3 Å. Where a band edge is made of d levels whose shell isn't full, DD-RSH-CAM's gap can be far too wide: by 1 to 3 eV in the monoxides from MnO to NiO (Liu et al., 2020, J. Phys.: Condens. Matter 32, 015502). In our tests it is 0.7 eV too wide in TiO₂, whose shell is empty, and in LiCoO₂, whose cobalt has no moment, it is 6.5 eV where HSE06 gives 4.2.", "At each structure's end our DFT code searched for a lower electronic state, with the net spin free. The atoms were held in that search, so it can miss a state that is lower only once they have moved. For the states that count it found none more than 0.03 eV lower.", "With r²SCAN, VASP also relaxed the states that are stable or nearly so in a larger supercell, of 144 atoms whose images lie 13.7 Å apart, and corrected them likewise. That changed their energies by 0.00 eV at +1, −0.01 eV at 0 and +0.01 eV at −1. DD-RSH-CAM wasn't run in that cell, and its energies at those charges are given the same changes. Any other charge takes the change of the nearest one that was repeated without a trapped carrier. Where its own hole is spread and not trapped, that state takes the change of the one without it.", "As the Fermi level rises through the gap, the defect's charge goes from +1 to 0, then −1. (+1/0) lies 1.04 eV above the valence-band top and 5.48 eV below the conduction-band bottom. (0/−1) lies 1.42 eV above the valence-band top and 5.10 eV below the conduction-band bottom.", "Counting from the valence-band top, the study from r²SCAN's energies, in HSE06's gap of 5.3 eV, has (0/−1) at 0.62 eV. That puts (0/−1) 4.68 eV below HSE06's conduction-band bottom. That study's energy at a charge of 0 isn't plain r²SCAN's, whose self-interaction tends to spread a carrier. The trapped hole's energy is taken from its orbital, as calculated in the same structure without that carrier.", "At a charge of −1, it has 6 O at 2.13 Å, where Hf had 6 O at 2.10 Å. At a charge of 0, with one unpaired electron and 87% of the atoms' spin on one O, it has 6 O at 2.03 to 2.25 Å, where Hf had 6 O at 2.10 Å.", "The defect's own relaxation in DD-RSH-CAM gained 0.07 eV at +1, 0.03 eV at 0 and 0.01 eV at −1. With self-interaction taken out, the study in r²SCAN traps a hole 0.62 eV from the valence-band top, at a charge of 0. Methods can differ by half an eV or more on such a carrier, even on one structure.", "At a charge of 0 the defect can capture an electron from the conduction-band bottom, which frees 5.10 eV. The atoms then move, by 3.7 amu^½ Å in mass-weighted distance, and give 1.63 eV to phonons, so the emission peaks at 3.47 eV. Of that relaxation, 0.39 eV is the correction for the cell's size, mostly for the ions' polarisation beyond it. The motion and its forces are only those within the cell. By the forces that set off that motion, the phonons' mean energy is 51 meV, and so the Huang–Rhys factor is 32. That makes the band 0.68 eV wide at half its height in the cold, and 0.78 eV at 300 K. The two states' parabolas cross 1.8 eV up, which is the classical barrier to capture without light. Any error in DD-RSH-CAM's gap passes into these energies. Stiff modes rule the phonons' mean energy, so the Huang–Rhys factor is a lower bound. This hybrid's light, as it's calculated here, wasn't checked against measurement.", "Where Sc has a partly filled d or f shell, its levels are less sure, since its starting structures and spins come from semilocal functionals, and a hybrid too can misplace such a shell.", "No starting structure put a second hole into the first one's distortion, so a state with two may lie lower than any here, which would deepen its level or add one.", "In the study in r²SCAN, the last hole at a charge of +1 is bound hardly more deeply, if at all, than one that traps itself in the perfect crystal, which gains 0.34 eV with its self-interaction avoided. So it may belong or pass to the host, and that charge may not be stable.", "The search can miss holes that are trapped on separate anions, and the hybrid was given a further start for them only where its notes say so, on one choice of atoms. So a state with several holes may lie lower than any here, by some tenths of an eV or more, which would move or add levels on the valence band's side.", "This Sc has no valence electron left to give once the defect's charge is −1, so at +1 the further holes are on the host's atoms."]}, "run_times": ["HSE06 single point, with a search for lower states, in our DFT code, 2 runs (72 atoms): 170 to 493 s each on 8 vCPUs (AMD EPYC).", "HSE06 relaxation, with a search for lower states, in our DFT code, 4 runs (72 atoms): 308 to 1,292 s each on 8 vCPUs (AMD EPYC, Intel Xeon).", "HSE06 band edges of the host in our DFT code (6 atoms): 9 s on 16 vCPUs (AMD EPYC).", "HSE06 relaxation of the host's own cell in our DFT code (6 atoms): 38 s on 8 vCPUs (Intel Xeon).", "HSE06 band edges of the host in our DFT code (6 atoms): 15 s on 8 vCPUs (AMD EPYC).", "DD-RSH-CAM single point, with a search for lower states, in our DFT code, 2 runs (72 atoms): 410 to 762 s each on 8 vCPUs (AMD EPYC, Intel Xeon).", "DD-RSH-CAM relaxation, with a search for lower states, in our DFT code, 4 runs (72 atoms): 475 to 3,812 s each on 8 vCPUs (AMD EPYC, Intel Xeon).", "DD-RSH-CAM band edges of the host in our DFT code (6 atoms): 15 s on 16 vCPUs (AMD EPYC).", "DD-RSH-CAM relaxation of the host's own cell in our DFT code (6 atoms): 37 s on 8 vCPUs (AMD EPYC).", "DD-RSH-CAM band edges of the host in our DFT code (6 atoms): 45 s on 8 vCPUs (Intel Xeon).", "HSE06 single point of a reference in our DFT code, 2 runs (2 atoms): 34 to 61 s each on 8 vCPUs (AMD EPYC).", "r²SCAN single point, with a search for lower states, in our DFT code, 3 runs (72 atoms): 51 to 90 s each on 8 vCPUs (AMD EPYC, Intel Xeon).", "r²SCAN single point of a reference in our DFT code, 2 runs (2 atoms): 7 to 11 s each on 8 vCPUs (AMD EPYC)."]}